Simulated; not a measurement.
{"molecule": "PtH2", "what": "The cross section and rate for the ionisation of platinum dihydride by electrons, with its polarisability, in the gas", "formula": "H2Pt", "about": "Each species is calculated as one molecule in vacuum, in its lowest form found. Molecules are chosen to fill series, and some have never been made.", "series": ["The ions of MH2, in the gas", "The ions of PtX2, in the gas", "The ions of PtH₂₋ₙ(acac)ₙ, in the gas"], "method": {"structure": "The lowest form found of the neutral, a singlet, from starts that the learned potential OrbMol-v2 proposed. It was relaxed in ωB97X-D3(BJ), in PySCF.", "cross_section": "The binary-encounter-Bethe (BEB) model of Kim and Rudd (Phys. Rev. A 50, 3954), a formula with no fitted constant, on the binding and kinetic energies of Hartree–Fock orbitals from PySCF 2.15.1. Those are in def2-TZVP. The level with the largest share (98%) of the orbital that ωB97X-D3(BJ)'s ion lacks is moved to ωB97M-V's vertical ionisation energy, as is any that lies above that, and the others keep Hartree–Fock's energies, which are often too deep. The rates depend strongly on those levels, so they're rougher than the peak. It's the total over all the ions that a collision gives, but leaves out excitation followed by autoionisation. Orbitals of like energies are listed together. Atoms beyond Ne have that basis uncontracted, and SBKJC core potentials, after Huo and Kim (Chem. Phys. Lett. 319, 576). Ionisation from those cores is left out.", "on_G₀W₀'s_levels": "The same sum, on ωB97X-D3(BJ)'s orbitals in that basis, with their binding energies from PySCF's G₀W₀ (density-fitted, by analytic continuation), and with no level moved. Each estimates a band of the photoelectron spectrum, without spin–orbit coupling, though beyond about 20 eV a real band often breaks up into satellites. Levels that DFT puts deeper than 40 eV only keep DFT's energies, and are marked so. A level's make-up is Löwdin's, in the free atoms' orbitals.", "dipole_and_polarisability": "ωB97M-V without its VV10 term, in PySCF, with all electrons in x2c-TZVPPall and diffuse functions. The polarisability is the electronic part alone, from the dipole in small static fields."}, "checks_against_measurements": ["On 1 measured peak cross section of a transition metal's compound, BEB on Hartree–Fock's levels is off by 0.30 Å² (2.0%), but that is too few to judge. BEB on G₀W₀'s levels is off by 9.7%.", "The rates, and the cross sections away from the peak, aren't checked.", "On 23 measured first photoelectron bands of transition metals' compounds (mostly closed shells), G₀W₀ is off by a mean of 0.25 eV (2.6%) and at most 0.7 eV, which passes the limit of 5% that was set beforehand. Their deeper levels aren't checked.", "On 16 measured polarisabilities (of hydrides, halides, three metallocenes and OsO4), ωB97M-V is off by a mean of 0.31 Å³ (3.6%), which passes the limit of 6% that was set beforehand, as do its trends. It had no case like this one, so this counts as unchecked."], "vertical_ionisation_energy_eV": {"ωB97M-V": 9.07, "PBE0-D3(BJ)": 9.13, "r²SCAN-D4": 9.17, "B2GP-PLYP-D3(BJ)": 9.22, "CCSD(T)": 9.22}, "Hartree–Fock_orbitals_[binding_eV,kinetic_eV,electrons]": [[9.4, 43.0, 2, "moved to the ionisation energy"], [11.2, 62.4, 4], [12.1, 62.0, 2], [13.8, 39.9, 2], [13.9, 32.4, 2], [70.1, 63.5, 6], [120.0, 48.8, 2]], "BEB_cross_section_Å²": {"10 eV": 0.128, "12 eV": 0.507, "15 eV": 1.57, "20 eV": 3.37, "30 eV": 5.57, "50 eV": 7.16, "70 eV": 7.43, "100 eV": 7.22, "200 eV": 5.8, "500 eV": 3.47, "1000 eV": 2.12}, "its_peak": {"eV": 72, "Å²": 7.43}, "BEB_rate_coefficient_for_Maxwellian_electrons_m³_per_s": {"kT = 2 eV": {"value": 2.8e-16, "with_the_methods'_highest_and_lowest_ionisation_energies": [2.6e-16, 2.8e-16]}, "kT = 3 eV": {"value": 2.1e-15, "with_the_methods'_highest_and_lowest_ionisation_energies": [2e-15, 2.1e-15]}, "kT = 5 eV": {"value": 1.2e-14, "with_the_methods'_highest_and_lowest_ionisation_energies": [1.2e-14, 1.2e-14]}, "kT = 10 eV": {"value": 5.8e-14, "with_the_methods'_highest_and_lowest_ionisation_energies": [5.7e-14, 5.8e-14]}}, "on_G₀W₀'s_levels": {"G₀W₀_levels_[binding_eV,kinetic_eV,electrons,make-up]": [[8.8, 46.9, 2, "68% Pt 5d, 25% Pt 6s"], [9.8, 61.1, 4, "100% Pt 5d"], [10.5, 60.5, 2, "99% Pt 5d"], [13.5, 27.3, 2, "55% H 1s, 25% Pt 5d"], [13.5, 42.3, 2, "62% Pt 5d, 37% H 1s"], [62.4, 64.2, 6, "99% Pt 5p", "DFT's"], [108.2, 50.1, 2, "98% Pt 5s", "DFT's"]], "BEB_cross_section_Å²": {"10 eV": 0.209, "12 eV": 0.981, "15 eV": 2.3, "20 eV": 4.31, "30 eV": 6.66, "50 eV": 8.27, "70 eV": 8.51, "100 eV": 8.2, "200 eV": 6.53, "500 eV": 3.87, "1000 eV": 2.35}, "its_peak": {"eV": 69, "Å²": 8.51}, "BEB_rate_coefficient_for_Maxwellian_electrons_m³_per_s": {"kT = 2 eV": 4.5e-16, "kT = 3 eV": 3.1e-15, "kT = 5 eV": 1.7e-14, "kT = 10 eV": 7.2e-14}, "agreement": "Its first level, at 8.81 eV, is 5% below ωB97M-V's vertical ionisation energy without its spin–orbit shift. Its peak is 15% above that on Hartree–Fock's levels, and its rate at kT = 3 eV is 47% above theirs."}, "in_ωB97M-V": {"dipole_moment_D": 1.78, "mean_polarisability_Å³": 5.8}, "atoms_in_ωB97X-D3(BJ)_Å": "Pt 0.000 0.000 0.000; H -0.440 -0.341 1.406; H 0.638 -1.371 0.022", "run_times": ["ωB97X-D3(BJ) relaxations of a neutral species, with its vibrations, and its single points in four functionals and with spin–orbit coupling, and its ions at that structure, its Hartree–Fock orbitals and its dipole in small fields, in PySCF (3 atoms): 166 s on 4 vCPUs (AMD EPYC).", "ωB97X-D3(BJ) single points of a neutral and its cation, with the neutral's Hartree–Fock orbitals and G0W0 levels, in PySCF (3 atoms): 10 s on 4 vCPUs (AMD EPYC)."]}